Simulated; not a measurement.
{"formula": "NaCl", "space_group": "Fm-3m", "property": "relaxed structure and ground state", "method": {"name": "B3LYP", "program": "dft", "in_general": "The crystal is relaxed with density functional theory in a plane-wave PAW code, using B3LYP, a hybrid functional that was fitted to molecules, with a fifth of exact exchange, with spin. DFT starts from a learned potential's guess (PET-MAD or PET-OMat) where that lies near the starting structure, and from the starting structure too where the guess goes far. A few collinear magnetic orders are tried wherever a moment survives, and the relaxation keeps the starting symmetry unless such an order lowers it. All this is at 0 K, for perfectly ordered crystals, without zero-point energy, spin–orbit coupling, a Hubbard U or long-range dispersion forces. Here r²SCAN relaxes each crystal first and searches its magnetic orders. B3LYP then relaxes it again on a coarser k-mesh, and its energy is corrected to the usual mesh by the change that r²SCAN shows between the two. In HSE06, where we tested it, that leaves an error of about 2 meV per atom in an insulator, and up to 20 in a metal. Where both functionals give a crystal no moments and a gap of over 0.15 eV, and r²SCAN shows that the coarser mesh displaces its structure, that is corrected in the same way."}, "values": {"volume_Å3_per_atom": 23.1, "density_g_per_cm3": 2.1, "formation_energy_eV_per_atom": -2.036, "band_gap_eV": 6.67, "least_direct_gap_eV": 6.67, "magnetic_order": "none"}, "structure": {"cell": {"a": 5.696}, "sites": [["Na", "4a", 0, 0, 0], ["Cl", "4b", 0.5, 0.5, 0.5]], "relaxed_in": "B3LYP", "starting_structure": "a measured one from the Crystallography Open Database", "before_relaxation": {"space_group": "Fm-3m", "cell": {"a": 5.639}, "sites": [["Na", "4a", 0, 0, 0], ["Cl", "4b", 0.5, 0.5, 0.5]]}}, "measured": ["Measured at 295 K: a = 5.639 Å (Jürgens et al., Inorganic Chemistry, 2000; COD 4300180). The relaxed volume is 3.1% larger."], "notes_on_the_results": {"notes": ["Relaxed NaCl: space group Fm-3m, 2 atoms in the primitive cell, 23.10 Å³ per atom, 2.10 g/cm³", "Neighbours: Na has 6 Cl at 2.85 Å [NaCl₆ octahedron]. Cl has 6 Na at 2.85 Å.", "Formation energy: −2.036 eV per atom, from bcc Na (space group Im-3m) and Cl₂ molecules.", "Magnetism: no moments.", "r²SCAN had relaxed the crystal to 22.02 Å³ per atom.", "Band gap (B3LYP): 6.67 eV, direct, at Γ. On this structure r²SCAN's gap is 5.78 eV, and direct."]}, "run_times": {"this_calculation": ["r²SCAN single point, 4 runs (2 atoms): from 1 s (1,024 k-points) to 2 s (4×4×4 k-mesh) on 4 vCPUs (Intel Xeon), summing to 6 s.", "r²SCAN relaxation (2 atoms, 6×6×6 k-mesh, 3 steps): 4 s on 4 vCPUs (Intel Xeon).", "B3LYP relaxation (2 atoms, 4×4×4 k-mesh, 4 steps): 4 s on 16 vCPUs (Intel Xeon).", "r²SCAN single point with band energies, 2 runs (2 atoms, 6×6×6 k-mesh): 1 s (bands at 51 k-points) and 2 s (bands at 2 k-points) on 4 vCPUs (Intel Xeon).", "B3LYP single point (2 atoms, 5×5×5 k-mesh): 2 s on 16 vCPUs (Intel Xeon).", "Together these used 2.5 vCPU-minutes."]}}